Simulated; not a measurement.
{"formula": "Sr2CoWO6", "space_group": "C2/m", "property": "magnetic ground state among collinear orders", "method": {"name": "r²SCAN+U (U = 2.3 eV on Co and 3 eV on W)", "program": "dft", "known_error": "On oxides and halides with a U in our tests, it told rightly whether a magnet has a net moment or is an antiferromagnet in 158 of 184, missed measured ordered moments by 0.3 μB on average, and gave an order to 10 of 11 that really have none. Its competing phases and elements may have used any of our builds. Put on one zero, their energies agreed within 0.13 meV per atom in nine of ten, but about one magnetic run in fifty ended in another state."}, "notes": ["The moments are spins alone, and a site's is that within a sphere whose radius is about 0.4 of its atom's shortest bond.", "The values with spin–orbit coupling rest on a further run, with no atom moved and the spins started along c. All the others leave it out.", "A measured crystal that otherwise matches it is reported with a distortion to a lower symmetry, which the calculated one lacks.", "In our tests on oxides, the gap in r²SCAN with a U missed measured ones by 0.5 eV on average, and was about as often too wide as too narrow."], "caution": "Some of these results are doubtful; see the notes after them.", "structure": {"cell": {"a": 9.719, "b": 5.596, "c": 5.647, "beta": 125.54}, "sites": [["Sr", "4i", 0.2512, 0, 0.7467], ["Co", "2a", 0, 0, 0], ["W", "2d", 0, 0.5, 0.5], ["O", "4i", 0.2608, 0, 0.2042], ["O", "8j", 0.03, 0.2595, 0.2917]], "relaxed_in": "r²SCAN+U (U = 2.3 eV on Co and 3 eV on W)", "starting_structure": "a calculated one from the Materials Project"}, "values": {"magnetic_order": "antiferromagnetic", "kind_of_order_is_decided_in_this_method": true, "net_moment_μB_per_formula_unit": 0.0, "site_moments_μB": {"Co": [2.62, -2.62]}, "with_spin_orbit": {"sizes_of_spin_moments_μB": {"Co": 2.62}}, "without_it_on_the_same_k_points": {"sizes_of_spin_moments_μB": {"Co": 2.62}}, "list_of_orders": [{"order": "the ground state's order (spins opposed in 2/5 of the Co–Co pairs at 5.61 Å and all at 5.65 Å)", "energy_meV_per_magnetic_atom": -8.9}, {"order": "spins opposed in 3/5 of the Co–Co pairs at 5.61 Å and none at 5.65 Å", "energy_meV_per_magnetic_atom": -8.7}, {"order": "spins opposed in 4/5 of the Co–Co pairs at 5.61 Å and none at 5.65 Å", "energy_meV_per_magnetic_atom": -0.6}, {"order": "spins opposed in 3/5 of the Co–Co pairs at 5.61 Å and all at 5.65 Å", "energy_meV_per_magnetic_atom": -0.4}, {"order": "parallel spins", "energy_meV_per_magnetic_atom": 0}]}, "ground_state": {"method": "r²SCAN+U", "program": "dft", "energy_above_hull_meV_per_atom": 0}, "notes_on_the_results": {"notes": ["By their coarse meshes of k-points, the list's energies can be several meV off.", "Spins are opposed in 2/5 of the Co–Co pairs at 5.61 Å and in all at 5.65 Å. The spins form alternating (001) layers, 4.6 Å apart.", "This is the lowest state found from seven collinear starts. The list's distances and energies, per Co, are from rougher runs with fewer k-points, on the structure relaxed from parallel spins. With the full k-points, and relaxed only where that promised a gain, this state lies 8.8 meV per Co below parallel spins. Relaxing this order promised next to no gain, so its structure is the one to which the parallel start relaxed. The list leaves out the state without moments, which lies at +2212.", "The electrons with a U may settle in several states, and this is the lowest that a search found in this cell."]}}